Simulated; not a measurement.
{"formula": "V3Cr2Ga3", "space_group": "Imm2", "property": "Bader charges", "method": {"name": "r²SCAN, with Bader's analysis of the density", "program": "our DFT code", "known_error": "In our tests on over 100 crystals, our DFT code's and VASP's mean charges of an element differed by 0.01 e in the median, and by about 0.3 e at most, in perchlorates, where our DFT code's match a calculation with all the electrons."}, "notes": ["Sites are numbered by element in the order of the structure's list, and are given only where an element's atoms differ by 0.05 e or more.", "A Bader charge is not an oxidation state: in a salt it's usually smaller, and in an alloy it also counts how the atoms share the space.", "Our own script averages the atoms' charges, and gives any maximum of the density on a bond between two like atoms of a non-metal or metalloid to those atoms.", "Electrons between the atoms, as in an electride, count as an atom's unless the density has a maximum there.", "The remaining notes are on the crystal's structure and ground state.", "r²SCAN puts the magnetic metals Cr, Fe and Co too low in energy beside many of their compounds, so one that has been made can seem unstable, most of all where that element is among its competing phases.", "r²SCAN can give a metal moments that are too large, or that the real one lacks, and can choose the wrong order.", "r²SCAN's large moments on V made several metals' volumes over 5% too large in our tests."], "structure": {"cell": {"a": 3.149, "b": 4.237, "c": 16.96}, "sites": [["V", "2a", 0, 0, 0], ["V", "2a", 0, 0, 0.2497], ["V", "2b", 0, 0.5, 0.111], ["Cr", "2b", 0, 0.5, 0.3793], ["Cr", "2b", 0, 0.5, 0.8621], ["Ga", "2a", 0, 0, 0.4831], ["Ga", "2a", 0, 0, 0.7515], ["Ga", "2b", 0, 0.5, 0.6257]], "relaxed_in": "r²SCAN", "starting_structure": "a calculated one from the Alexandria database"}, "values": {"mean_charges_e": {"V": 0.65, "Cr": 0.08, "Ga": -0.7}, "charges_of_unlike_sites_e": {"Ga1": -0.7, "Ga2": -0.61, "Ga3": -0.8}, "mean_basin_volumes_Å3": {"V": 12.0, "Cr": 13.3, "Ga": 16.9}}, "ground_state": {"method": "r²SCAN", "program": "our DFT code", "energy_above_hull_meV_per_atom": 84, "magnetic_order": "ferrimagnetic"}, "notes_on_the_results": {"notes": ["The remaining notes are on the crystal's structure and ground state.", "The crystal's relaxation began in space group C2/m with 8 atoms in the primitive cell, and didn't keep that symmetry."]}, "run_times": {"this_property": ["Our DFT code, r²SCAN single point with Bader charges (8 atoms, 960 k-points, spin-polarised): 61 s on 16 vCPUs (AMD EPYC)."]}}